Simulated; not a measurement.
{"formula": "Mg2ZrZn", "space_group": "Pmma", "property": "orbital make-up of the electronic states", "method": {"name": "r²SCAN, with Löwdin's projections of the states", "program": "our DFT code", "known_error": "In our tests on 61 crystals, our DFT code and VASP agreed within 0.05 eV on a centre and 1 point on a share nine times in ten, but another choice of orbitals often changes a share by 10 to 60% of itself, and typically moves a centre by 0.1 eV, or by 0.3 for an early metal's d and 0.7 for a metal's p."}, "notes": ["Our DFT code projects the states on free atoms' orbitals, made orthogonal by Löwdin's method, and our own script averages over energy, so counts and shares are approximate.", "A shell's centre is the mean energy of the middle 80% of its filled states, over all its element's atoms, and its marks are the means around their 10% and 90% points. Its count includes its share of the bonds, so a formally empty shell has one too.", "In our tests against measurement (in arXiv:1505.05245 and arXiv:2007.11150), r²SCAN put the d states of Zn and Cd 1.6 to 3.2 eV too high.", "Energies are from the Fermi level, and states are counted down to −17 eV. A shell may have gaps between its marks, so its centre is a mean and needn't be a level. Weight in a distant band can pull a mark far out, and the centre too.", "Densities of states are of both spins, and are converged to about 5%, except beside narrow peaks and in dips. Those at the Fermi level are averaged over about 0.1 eV, so beside a steep edge they take in its tail."], "caution": "Some of these results are doubtful; see the notes after them.", "structure": {"cell": {"a": 4.779, "b": 3.369, "c": 9.895}, "sites": [["Mg", "2e", 0.25, 0, 0.1394], ["Mg", "2f", 0.25, 0.5, 0.8717], ["Zr", "2e", 0.25, 0, 0.6067], ["Zn", "2f", 0.25, 0.5, 0.359]], "relaxed_in": "r²SCAN", "starting_structure": "a calculated one from the Alexandria database"}, "values": {"filled_shells": {"Zr 4d": {"electrons_per_atom": 3.6, "centre_eV": -1.47, "lower_mark_eV": -4.2, "upper_mark_eV": -0.3}, "Zn 3d": {"electrons_per_atom": 9.9, "centre_eV": -7.27, "lower_mark_eV": -7.4, "upper_mark_eV": -7.2}}, "states_at_the_fermi_level_per_eV_per_atom": 0.4, "mean_states_per_eV_per_atom_in_ranges_from_the_fermi_level": {"−1.5 to 0 eV": 0.61, "−0.3 to 0 eV": 0.45, "0 to 0.3 eV": 0.43, "0 to 1.5 eV": 0.52}, "shares_at_the_fermi_level_percent": {"Zr 4d": 58, "Zn 3d": 1, "the rest": 41}, "states_at_the_fermi_level_per_eV_per_atom_of_its_element": {"Zr 4d": 0.93, "Zn 3d": 0.012}}, "ground_state": {"method": "r²SCAN", "program": "our DFT code", "energy_above_hull_meV_per_atom": 71, "magnetic_order": "antiferromagnetic", "kind_of_order_is_decided_in_this_method": false}, "notes_on_the_results": {"notes": ["Within 1.5 eV of the Fermi level the density of states, per eV and atom and averaged over about 0.1 eV, is highest (0.83) at −0.50 eV. It stays above half of that from −2.12 to −0.12 eV, which reaches beyond those 1.5 eV. Within 1.5 eV of the Fermi level it is lowest (0.39) at −0.05 eV.", "The rest of the states lies in shells that aren't named, such as most elements' outer s, or in no orbital, as between the atoms. At the Fermi level it is so large that the named shells are a poor description. Most metals' empty p shells aren't projected on, so their neighbours' counts and shares take in part of that weight.", "The remaining notes are on the crystal's structure and ground state.", "The magnetic order is undecided, since the lowest states are too close to rank with confidence. DFT often gives a metal weak moments that the real one lacks, so this one's may not be real."]}, "run_times": {"this_property": ["Our DFT code, r²SCAN single point with density of states (16 atoms, 192 k-points, 980-point k-mesh for the density of states, spin-polarised): 63 s on 16 vCPUs (Intel Xeon)."]}}